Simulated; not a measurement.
{"formula": "Ga2Te2S", "space_group": "Cc", "property": "band gap", "method": {"name": "HSE06, without phonons or spin–orbit coupling, but for the values that name the coupling", "program": "dft", "known_error": "In our tests on 150 semiconductors to which it gave 1 to 4 eV, HSE06 missed the measured gap by 0.3 eV on average, and was up to about 1 eV too narrow in ionic ones."}, "notes": ["The change that spin–orbit coupling makes to the gap is from HSE06 made self-consistent with it.", "In our tests on 16 gaps under 4 eV, HSE06 with the coupling was 0.2 eV narrower than measured on average, and it can be 1 eV narrower in an ionic crystal."], "values": {"band_gap_eV": 1.08, "gap_type": "direct", "valence_top_at": "Γ", "conduction_bottom_at": "Γ", "least_direct_gap_eV": 1.08, "band_gap_with_spin_orbit_eV": 1.03, "least_direct_gap_with_spin_orbit_eV": 1.03}, "structure": {"cell": {"a": 12.154, "b": 6.879, "c": 7.505, "beta": 119.36}, "sites": [["Ga", "4a", 0, 0.0783, 0], ["Ga", "4a", 0.1486, 0.4117, 0.468], ["Te", "4a", 0.2884, 0.373, 0.8697], ["Te", "4a", 0.4371, 0.086, 0.3419], ["S", "4a", 0.1157, 0.0832, 0.3632]], "relaxed_in": "r²SCAN+rVV10", "starting_structure": "a calculated one from the Open Quantum Materials Database"}, "ground_state": {"method": "r²SCAN+rVV10", "program": "dft", "energy_above_hull_meV_per_atom": 67, "band_gap_eV": 0.69, "band_gap_with_spin_orbit_eV": 0.63, "magnetic_order": "none"}, "notes_on_the_results": {"notes": ["The remaining notes are on the crystal's structure and ground state.", "Another structure of this formula, one from OQMD in space group Cc too but with its atoms arranged differently, lies 35 meV per atom below the crystal."]}, "run_times": {"this_property": ["HSE06 single point with band energies, 2 runs (10 atoms): 19 s (16 k-points, bands at 1 k-point) and 66 s (60 k-points, bands at 5 k-points) on 16 vCPUs (Intel Xeon).", "HSE06+SOC single point with band energies (10 atoms, 16 k-points, bands at 1 k-point): 2.3 min on 16 vCPUs (Intel Xeon).", "Together these used 59 vCPU-minutes."]}}